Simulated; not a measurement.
{"formula": "EuYbInS4", "space_group": "Pnma", "property": "magnetic ground state among collinear orders", "method": {"name": "r²SCAN+rVV10", "program": "dft", "known_error": "On compounds of Ce, Yb and the actinides in our tests, it told rightly whether a magnet has a net moment or is an antiferromagnet in 29 of 41, and gave moments to 30 of 43 that have no magnetic order. Its competing phases and elements may have used any of our builds. Put on one zero, their energies agreed within 0.13 meV per atom in nine of ten, but about one magnetic run in fifty ended in another state."}, "notes": ["The moments are spins alone, and a site's is that within a sphere whose radius is about 0.4 of its atom's shortest bond.", "A label such as S3 counts that element's sites, in the structure's order.", "The values with spin–orbit coupling rest on a further run, with no atom moved and the spins started along c. All the others leave it out.", "The polarisation is averaged over about 0.1 eV.", "r²SCAN can make the volume of a compound of divalent Eu 5% too small. r²SCAN binds trivalent Yb too weakly, by about 0.6 eV for each Yb atom beyond its usual error, and divalent YbCl₂ by 0.4, in our tests against measurement. It also puts Yb's filled 4f levels too high, which narrows the gap of a compound of divalent Yb or closes it.", "r²SCAN+rVV10 can give a metal moments that are too large, or that the real one lacks, and can choose the wrong order."], "caution": "Some of these results are doubtful; see the notes after them.", "structure": {"cell": {"a": 13.907, "b": 8.055, "c": 6.593}, "sites": [["Eu", "4c", 0.2314, 0.25, 0.4949], ["Yb", "4a", 0, 0, 0], ["In", "4c", 0.4124, 0.25, 0.9175], ["S", "4c", 0.0706, 0.25, 0.761], ["S", "4c", 0.4146, 0.25, 0.2839], ["S", "8d", 0.1624, 0.5115, 0.24]], "relaxed_in": "r²SCAN+rVV10", "starting_structure": "a guess, made by putting other elements into another crystal's structure, and relaxing or resizing it with learned potentials"}, "values": {"magnetic_order": "ferrimagnetic", "kind_of_order_is_decided_in_this_method": true, "net_moment_μB_per_formula_unit": 6.0, "magnetisation_T": 0.38, "site_moments_μB": {"Eu": 6.54, "Yb": -0.56, "S3": -0.03}, "spin_polarisation_at_fermi_level_percent": 100, "whole_band_gap_of_the_insulating_spin_eV": 2.61, "with_spin_orbit": {"sizes_of_spin_moments_μB": {"Eu": 6.52, "Yb": 0.46}, "net_spin_moment_μB_per_formula_unit": 6.09}, "without_it_on_the_same_k_points": {"sizes_of_spin_moments_μB": {"Eu": 6.54, "Yb": 0.56}, "net_spin_moment_μB_per_formula_unit": 6.0}, "list_of_orders": [{"order": "the ground state's order (spins opposed in none of the Yb–Yb pairs at 4.01 Å, all of the Eu–Yb pairs at 4.26 Å and all at 5.01 Å)", "energy_meV_per_magnetic_atom": -7.2}, {"order": "spins opposed in half of the Yb–Yb pairs at 4.01 Å, 3/4 of the Eu–Yb pairs at 4.26 Å and 3/4 at 5.01 Å", "energy_meV_per_magnetic_atom": -6.1}, {"order": "spins opposed in half of the Yb–Yb pairs at 4.01 Å, half of the Eu–Yb pairs at 4.26 Å and half at 5.01 Å", "energy_meV_per_magnetic_atom": -3.1}, {"order": "spins opposed in all of the Yb–Yb pairs at 4.01 Å, half of the Eu–Yb pairs at 4.26 Å and half at 5.01 Å", "energy_meV_per_magnetic_atom": -0.8}, {"order": "parallel spins", "energy_meV_per_magnetic_atom": 0}]}, "ground_state": {"method": "r²SCAN+rVV10", "program": "dft", "energy_above_hull_meV_per_atom": 4}, "notes_on_the_results": {"notes": ["By their coarse meshes of k-points, the list's energies can be several meV off.", "Spins are parallel out to 4.03 Å, and opposed in all of the Eu–Yb pairs at 4.24 Å and in all at 5.01 Å.", "This is the lowest state found from 26 collinear starts. The list's distances and energies, per Eu or Yb atom, are from rougher runs with fewer k-points, on the structure relaxed from parallel spins. With the two compared states relaxed and with the full k-points, this state lies 7.9 meV per Eu or Yb atom below parallel spins. The list leaves out further states, from −3.1 up.", "The ground state's Fermi level lies about 0.2 eV below a gap of about 1.5 eV, with 4 holes between them for every 28 atoms. It is a half-metal, with its gap in the minority spin. r²SCAN puts europium's filled 4f states too high, which often closes a gap, and then makes its magnetic order and spin polarisation unreliable. In that functional the crystal's electrons nearly fill whole bands, so the real one may well be a semiconductor."]}}